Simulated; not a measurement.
{"formula": "ThSb", "space_group": "Pm-3m", "property": "a calculation that gave no result", "of": {"calculation": "magnetocrystalline anisotropy", "settings": {"functional": "r2SCAN", "self-consistent": false}}, "method": {"name": "magnetocrystalline anisotropy, for the crystal as relaxed in r²SCAN+rVV10", "program": "dft"}, "notes": ["The remaining notes are on the crystal's structure and ground state.", "A real form can lie above another if it is made at high pressure or temperature. DFT can also misrank two forms, as r²SCAN puts rutile above anatase, and hcp Co above bcc."], "caution": "The crystal's structure or ground state is in some doubt; see the notes after the results.", "structure": {"cell": {"a": 3.858}, "sites": [["Th", "1a", 0, 0, 0], ["Sb", "1b", 0.5, 0.5, 0.5]], "relaxed_in": "r²SCAN+rVV10", "starting_structure": "a calculated one from the Materials Project"}, "ground_state": {"method": "r²SCAN+rVV10", "program": "dft", "energy_above_hull_meV_per_atom": 137, "magnetic_order": "ferromagnetic", "kind_of_order_is_decided_in_this_method": false}, "notes_on_the_results": {"notes": ["No orbital moments are given, since the spins' response to spin–orbit coupling could not be solved. By its cubic symmetry the crystal has no anisotropy of second order.", "The remaining notes are on the crystal's structure and ground state.", "The crystal lies 137 meV per atom above another structure of this formula, a measured one (COD 9008745) in space group Fm-3m.", "The magnetic order is undecided, since the lowest states are too close to rank with confidence. DFT often gives a metal weak moments that the real one lacks, so this one's may not be real."]}, "run_times": {"this_calculation": ["r²SCAN single point with force-theorem magnetic anisotropy, stopped by an error (2 atoms, 686 k-points, spin-polarised): 8 s on 16 vCPUs (AMD EPYC)."]}}